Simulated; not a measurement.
{"series": "Capture at the levels of Sr_Hf–Cu_i in monoclinic HfO₂", "what_changes": "the charge", "about": "These values are gathered from the members' own records, and the series may have further members that aren't given here. A pair of members is compared in the methods that have both. The methods disagree on it if two put it in opposite orders, each by more than any stated margin, and it's otherwise too close to tell if one is within that margin. Signs are counted likewise. A percentage is null where the mean size is within the margin. Agreement between methods doesn't show that they're right.", "quantities": [{"quantity": "the level above the valence band, in eV", "methods_and_checks": ["DFT, in supercells of 120 to 224 sites, with the screened hybrid HSE06, r²SCAN with 1/ε∞ of exact exchange (DD-r²SCAN), the middle-range hybrid HISS and plain r²SCAN. Each has its own band edges and its own curves, along the line between the two charges' minima. A small v is a vacancy. HSE06's levels passed their lab check, missing 55 measured ones, mostly in Si, Ge and GaN, by 0.13 eV on average (10% of the gap), while HISS's and r²SCAN's failed it. HSE06's differences within a host missed by 0.14 eV, nearly their own mean size, its only three in oxides were about 0.4 eV too shallow, and no gate oxide or silicon nitride was checked."], "members": [{"member": "(+2/+1)", "note": "Its own record has further notes. It's outside the gap in r²SCAN.", "HSE06": 0.51, "DD-r²SCAN": 0.96, "HISS": 0.95, "r²SCAN": -0.13}, {"member": "(+1/0)", "HSE06": 1.13, "DD-r²SCAN": 1.44, "HISS": 1.43, "r²SCAN": 0.79}, {"member": "(0/-1)", "note": "Its own record has further notes.", "HSE06": 2.92, "DD-r²SCAN": 3.53, "HISS": 3.5, "r²SCAN": 2.15}, {"member": "(-1/-2)", "note": "-2 is never the stable charge. Its own record has further notes. It's outside the gap in r²SCAN.", "HSE06": 5.46, "DD-r²SCAN": 5.98, "HISS": 6.24, "r²SCAN": 4.6}, {"member": "(-2/-3)", "note": "-2 is never the stable charge. Its own record has further notes.", "HSE06": 4.96, "DD-r²SCAN": 5.49, "HISS": 5.72, "r²SCAN": 4.08}], "agreement": {"margin": 0.03, "all methods": {"on_each_member's_sign": {"agree": 4}, "on_each_pair's_order": {"agree": 10, "disagree": 0}}, "DD-r²SCAN against HSE06": {"on_each_member's_sign": {"agree": 5, "disagree": 0}, "on_each_pair's_order": {"agree": 10, "disagree": 0}, "mean_difference": 0.484, "mean_absolute_difference_as_percent_of_the_mean_size": 16.2, "mean_absolute_difference_in_changes_between_members_as_percent_of_their_mean_size": 5.0}, "HISS against HSE06": {"on_each_member's_sign": {"agree": 5, "disagree": 0}, "on_each_pair's_order": {"agree": 10, "disagree": 0}, "mean_difference": 0.572, "mean_absolute_difference_as_percent_of_the_mean_size": 19.1, "mean_absolute_difference_in_changes_between_members_as_percent_of_their_mean_size": 9.3}, "r²SCAN against HSE06": {"on_each_member's_sign": {"agree": 4}, "on_each_pair's_order": {"agree": 10, "disagree": 0}, "mean_difference": -0.698, "mean_absolute_difference_as_percent_of_the_mean_size": 23.3, "mean_absolute_difference_in_changes_between_members_as_percent_of_their_mean_size": 9.5}}}, {"quantity": "the mean of the two charges' relaxation energies, in eV", "methods_and_checks": ["DFT, in supercells of 120 to 224 sites, with the screened hybrid HSE06, r²SCAN with 1/ε∞ of exact exchange (DD-r²SCAN), the middle-range hybrid HISS and plain r²SCAN. Each has its own band edges and its own curves, along the line between the two charges' minima. A small v is a vacancy. These missed their lab check: 20 in HSE06, mostly in GaN, were too large by 0.17 eV on average (53% of their mean), as an offset and not a factor, though changes within a host were good to 28%."], "members": [{"member": "(+2/+1)", "note": "Its own record has further notes. HSE06's, DD-r²SCAN's and r²SCAN's rest on an extended curve.", "HSE06": 1.45, "DD-r²SCAN": 1.53, "HISS": 1.6, "r²SCAN": 1.25}, {"member": "(+1/0)", "HSE06": 1.08, "DD-r²SCAN": 1.12, "HISS": 1.2, "r²SCAN": 0.9}, {"member": "(0/-1)", "note": "Its own record has further notes.", "HSE06": 1.62, "DD-r²SCAN": 1.66, "HISS": 1.74, "r²SCAN": 1.46}, {"member": "(-1/-2)", "note": "-2 is never the stable charge. Its own record has further notes. HSE06's, DD-r²SCAN's, HISS's and r²SCAN's rest on an extended curve.", "HSE06": 1.21, "DD-r²SCAN": 1.3, "HISS": 1.34}, {"member": "(-2/-3)", "note": "-2 is never the stable charge. Its own record has further notes.", "HSE06": 1.35, "DD-r²SCAN": 1.4, "HISS": 1.44, "r²SCAN": 1.3}]}, {"quantity": "the classical barrier to capturing an electron, in eV, where the level is in the gap and the curves give one under 2.5", "methods_and_checks": ["DFT, in supercells of 120 to 224 sites, with the screened hybrid HSE06, r²SCAN with 1/ε∞ of exact exchange (DD-r²SCAN), the middle-range hybrid HISS and plain r²SCAN. Each has its own band edges and its own curves, along the line between the two charges' minima. A small v is a vacancy. These missed their lab check: half of 16 in HSE06 were 0.12 to 2.3 eV where the measured activation energy is under 0.09, so a high one doesn't show that the real capture is slow."], "members": [{"member": "(+2/+1)", "note": "Its own record has further notes. HSE06's is over 1.4. DD-r²SCAN's and HISS's rest on an extended curve."}, {"member": "(+1/0)"}, {"member": "(0/-1)", "note": "Its own record has further notes."}, {"member": "(-1/-2)", "note": "-2 is never the stable charge. Its own record has further notes. HSE06's, DD-r²SCAN's and HISS's rest on an extended curve.", "DD-r²SCAN": 0.09}, {"member": "(-2/-3)", "note": "-2 is never the stable charge. Its own record has further notes.", "HSE06": 0.04, "DD-r²SCAN": 0.0, "HISS": 0.04}]}, {"quantity": "the classical barrier to capturing a hole, in eV, where the level is in the gap and the curves give one under 2.5", "methods_and_checks": ["DFT, in supercells of 120 to 224 sites, with the screened hybrid HSE06, r²SCAN with 1/ε∞ of exact exchange (DD-r²SCAN), the middle-range hybrid HISS and plain r²SCAN. Each has its own band edges and its own curves, along the line between the two charges' minima. A small v is a vacancy. These missed their lab check: half of 16 in HSE06 were 0.12 to 2.3 eV where the measured activation energy is under 0.09, so a high one doesn't show that the real capture is slow."], "members": [{"member": "(+2/+1)", "note": "Its own record has further notes. DD-r²SCAN's rests on an extended curve.", "DD-r²SCAN": 0.04, "HISS": 0.05}, {"member": "(+1/0)", "HSE06": 0.0, "DD-r²SCAN": 0.04, "HISS": 0.02, "r²SCAN": 0.0}, {"member": "(0/-1)", "note": "Its own record has further notes. DD-r²SCAN's, HISS's and r²SCAN's rest on an extended curve."}, {"member": "(-1/-2)", "note": "-2 is never the stable charge. Its own record has further notes. HSE06's is over 2.5."}, {"member": "(-2/-3)", "note": "-2 is never the stable charge. Its own record has further notes. HSE06's is over 2.5."}]}]}